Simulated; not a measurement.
{"formula": "Be2PN3", "space_group": "Cmc2_1", "property": "effective masses", "method": {"name": "r²SCAN without spin–orbit coupling or phonons, as the bare bands' conductivity masses, averaged over each edge's carriers at 300 K", "program": "The DFT code and BoltzTraP2 26.3.1", "known_error": "In our tests against HSE06 with spin–orbit coupling, r²SCAN's mean masses were 8% off for the electrons of 12 semiconductors and 13% off for the holes of nine, which were mostly too light."}, "notes": ["A carrier's mass is the harmonic mean over directions.", "The distance to the next band is the least at one k-point, among the states within 0.1 eV of the edge.", "Coordinates of k are in the reciprocal axes of the conventional cell.", "The remaining notes are on the crystal's structure and ground state.", "The gap in r²SCAN is typically 20 to 30% too narrow, by our tests."], "structure": {"cell": {"a": 8.428, "b": 4.873, "c": 4.564}, "sites": [["Be", "8b", 0.1714, 0.1613, 0], ["P", "4a", 0, 0.3236, 0.484], ["N", "4a", 0, 0.3509, 0.8554], ["N", "8b", 0.16, 0.1733, 0.3794]], "relaxed_in": "r²SCAN", "starting_structure": "a calculated one, made by putting other elements into a structure from the Materials Project or the Crystallography Open Database and relaxing it with the learned potential PET-OMat"}, "values": {"electron_mass_mₑ": 0.57, "electron_masses_by_direction_mₑ": {"along c": 0.42, "along a": 0.6, "along b": 0.83}, "electron_density_of_states_mass_mₑ": 0.59, "effective_density_of_conduction_states_at_300_K_per_cm3": 1.1e+19, "conduction_bottom_at": "Γ", "distance_to_the_next_conduction_band_eV": 0.3, "hole_mass_mₑ": 1.0, "hole_masses_by_direction_mₑ": {"along b": 0.87, "along a": 1.0, "along c": 1.3}, "hole_density_of_states_mass_mₑ": 1.6, "effective_density_of_valence_states_at_300_K_per_cm3": 5.1e+19, "valence_top_at": "near k = (0, 0.67, 0)", "distance_to_the_next_valence_band_eV": 0.51}, "ground_state": {"method": "r²SCAN", "program": "dft", "energy_above_hull_meV_per_atom": 0, "magnetic_order": "none"}, "run_times": {"this_property": ["r²SCAN single point with band energies, 2 runs (12 atoms, 90 k-points): 6 s (bands at 108 k-points) and 8 s (bands at 1 k-point) on 4 vCPUs.", "r²SCAN single point with band energies, 4 runs (12 atoms, 90 k-points): from 4 s (bands at 293 k-points) to 13 s (bands at 320 k-points) on 16 vCPUs, summing to 41 s.", "BoltzTraP2, band interpolation and Boltzmann transport (12 atoms, 5 bands, 616 irreducible k-points): 7 s on 4 vCPUs (AMD EPYC).", "Together these used 12 vCPU-minutes."]}}